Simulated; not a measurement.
{"formula": "GeVMoO6", "space_group": "Pc", "property": "dielectric response", "method": {"name": "r²SCAN+U (U = 1 eV on V and 2.7 eV on Mo) finite displacements for the vibrations and the Born charges, by forces and Berry phases, and HSE06 perturbation theory for the electronic permittivity, at 0 K, in its magnetic order", "program": "dft", "known_error": "In our tests of this method on magnetic insulators in which HSE06 gave a value, most of them with a U, the electronic permittivity was typically 5% from the measured one (12 crystals, whose mean errors reached 10%), and the static one typically 7% (15, many measured at room temperature, whose mean errors reached 21%), but no tested crystal had a moment on a 4d or 5d metal."}, "notes": ["Perturbation theory here doesn't take r²SCAN with spin, so the electronic permittivity is HSE06's, on the same structure.", "The indices and the reflectance, at normal incidence, hold well below the gap and above the vibrations, and the polarisability is by Clausius and Mossotti's relation. A single permittivity is a mean over directions, and the single index and the reflectance follow from the mean electronic permittivity. The principal indices are listed lowest first, and the birefringence is their spread.", "Tensors have x along a and y in the plane of a and b, and a Born tensor is that of the atom at its site's listed position, with a row for each direction of the field. An element's sites are numbered in the structure's order.", "The listed frequencies are harmonic, at Γ and transverse, with each degenerate set given once. Stability away from Γ wasn't calculated.", "The static permittivity is for a cell that keeps its shape, so it leaves out any part from a piezoelectric strain.", "The remaining notes are on the crystal's structure and ground state.", "The gap in r²SCAN+U may be too narrow, but a U on Mo or W can also open a gap in a crystal that is really a metal.", "r²SCAN+U can choose the wrong magnetic order, or give one to a crystal that really has none.", "A U can give moments to a compound with one d electron that really has none, as it does the metal SrVO₃, and VO₂, whose ions really pair.", "With a U, an order of the d orbitals can distort a crystal far more than it really does."], "caution": "Some of these results are doubtful; see the notes after them.", "structure": {"cell": {"a": 4.525, "b": 4.526, "c": 10.027, "beta": 116.26}, "sites": [["Ge", "2a", 0, 0.2483, 0], ["V", "2a", 0.3226, 0.2549, 0.3331], ["Mo", "2a", 0.6647, 0.2516, 0.6645], ["O", "2a", 0.0475, 0.4571, 0.843], ["O", "2a", 0.2899, 0.0378, 0.4919], ["O", "2a", 0.3537, 0.4352, 0.1621], ["O", "2a", 0.6463, 0.0575, 0.8391], ["O", "2a", 0.7045, 0.4502, 0.4959], ["O", "2a", 0.9787, 0.0583, 0.1631]], "relaxed_in": "r²SCAN+U (U = 1 eV on V and 2.7 eV on Mo)", "starting_structure": "a calculated one from the Alexandria database"}, "values": {"static_permittivity": 25.1, "electronic_permittivity": 7.47, "ionic_permittivity": 17.6, "refractive_index": 2.73, "principal_refractive_indices": [2.643, 2.751, 2.802], "birefringence": 0.159, "reflectance_below_the_gap": 0.216, "electronic_polarisability_Å3_per_formula_unit": 15.0, "static_permittivity_tensor": [[25.4, 0, -3.7], [0, 26.5, 0], [-3.7, 0, 23.4]], "electronic_permittivity_tensor": [[7.5, 0, 0.43], [0, 7.57, 0], [0.43, 0, 7.34]], "born_charges_e": [{"site": "Ge", "mean": 4.89, "tensor": [[4.83, -0.52, -0.36], [-0.58, 4.88, -0.31], [-0.16, 0.31, 4.97]]}, {"site": "V", "mean": 5.63, "tensor": [[5.3, -1.16, -0.11], [-1.12, 5.53, 0.09], [-0.27, 0.2, 6.07]]}, {"site": "Mo", "mean": 5.13, "tensor": [[4.84, -1.13, -0.73], [-1.14, 4.89, -0.81], [-0.8, -0.79, 5.67]]}, {"site": "O1", "mean": -2.42, "tensor": [[-2.52, -1.38, 0.45], [-1.45, -2.72, 0.49], [0.28, 0.24, -2.02]]}, {"site": "O2", "mean": -2.73, "tensor": [[-2.06, -0.95, -0.22], [-1.25, -2.58, 0.06], [0.17, 0.21, -3.55]]}, {"site": "O3", "mean": -2.56, "tensor": [[-2.8, -1.63, 0.74], [-1.15, -2.57, 0.24], [0.18, -0.18, -2.32]]}, {"site": "O4", "mean": -2.74, "tensor": [[-2.74, -1.42, 0.49], [-1.36, -2.73, 0.56], [0.28, 0.25, -2.76]]}, {"site": "O5", "mean": -2.68, "tensor": [[-2.39, -0.94, -0.02], [-0.69, -1.99, 0.14], [0.18, 0.18, -3.66]]}, {"site": "O6", "mean": -2.52, "tensor": [[-2.47, -1.07, -0.23], [-1.53, -2.71, -0.77], [0.15, -0.22, -2.39]]}], "infrared_active_frequencies_cm-1": [138, 141, 154, 162, 165, 182, 230, 263, 266, 274, 279, 284, 289, 301, 306, 312, 323, 325, 329, 334, 337, 359, 365, 368, 373, 416, 421, 442, 462, 467, 474, 476, 508, 515, 521, 528, 532, 536, 537, 549, 558, 570, 619, 635, 652, 655, 685, 707, 723, 763, 790], "permittivity_that_each_adds": [0.18, 0.41, 0.04, 0.43, 0.34, 0.31, 0.04, 0.33, 0.32, 0.03, 3.64, 0.1, 2.45, 0.21, 0.47, 0.17, 0.07, 0.3, 0.0, 0.81, 0.68, 0.1, 0.23, 0.01, 0.0, 3.14, 0.04, 0.02, 0.08, 0.06, 0.0, 0.26, 0.05, 0.03, 0.12, 0.07, 0.51, 0.34, 0.08, 0.27, 0.06, 0.2, 0.03, 0.32, 0.02, 0.19, 0.03, 0.0, 0.02, 0.01, 0.0], "other_optical_frequencies_cm-1": [], "highest_polar_longitudinal_frequency_cm-1": 791}, "ground_state": {"method": "r²SCAN+U", "program": "dft", "energy_above_hull_meV_per_atom": 16, "magnetic_order": "antiferromagnetic"}, "notes_on_the_results": {"notes": ["Of the 17.6 that the ions add to the mean permittivity, 3.64 comes from the vibration at 279 cm⁻¹ (kinetic energy 70% O and 25% Ge), 3.14 from that at 416 cm⁻¹ (72% O and 13% Mo) and 2.45 from that at 289 cm⁻¹ (72% O and 16% Ge). The lowest vibration that adds 0.1 or more is at 138 cm⁻¹ (55% Mo and 35% Ge), and adds 0.18. The polar vibrations' mean frequency, weighted by what each adds and taken over inverse squares, is 287 cm⁻¹.", "The lowest optical vibration's kinetic energy is 55% Mo and 35% Ge, and the highest one's 98% O.", "Where the gap without exact exchange is narrow or closed, as it is here, HSE06's electronic permittivity can be far off.", "For comparison, the crystal was relaxed again and calculated wholly in PBEsol, with a U of 4.38 eV on Mo and 2.4 eV on V. Its volume there is the same. Its gap on the k-mesh is then 0.88 eV. That gives a mean electronic permittivity of 7.94 and a static one of 25.8, with the lowest vibration at 137 cm⁻¹. That relaxation, and any run in PBEsol with phonons or Berry phases, count in this record's times, but not in its values.", "The remaining notes are on the crystal's structure and ground state.", "The crystal's relaxation began in space group P4_2nm with 18 atoms in the primitive cell, and didn't keep that symmetry."]}, "run_times": {"this_property": ["r²SCAN+U finite-difference Γ-point phonons with their ground state (18 atoms, 120 k-points, spin-polarised): 45 min on 16 vCPUs (Intel Xeon).", "r²SCAN+U single point with Berry-phase polarisation, 55 runs (18 atoms, 320 k-points, spin-polarised): 57 s to 2.7 min each on 16 vCPUs, summing to 82 min.", "HSE06 single point (18 atoms, 48 k-points, spin-polarised): 8.9 min on 16 vCPUs (Intel Xeon).", "HSE06 DFPT permittivity and Born charges with their ground state (18 atoms, 48 k-points, further k-points of its own for the field's response, spin-polarised): 14 min on 32 vCPUs (Intel Xeon).", "PBEsol+U single point, 4 runs (18 atoms, spin-polarised): from 27 s (36 k-points, light settings) to 74 s (48 k-points) on 4 vCPUs (Intel Xeon), summing to 3.0 min.", "PBEsol+U single point (18 atoms, 256 k-points, spin-polarised): 45 s on 16 vCPUs (Intel Xeon).", "PBEsol+U search for the lowest filling of the orbitals, 2 runs (18 atoms, 18 k-points, spin-polarised, light settings): 50 s to 3.6 min each on 4 vCPUs (Intel Xeon).", "PBEsol+U relaxation, 2 runs (18 atoms, spin-polarised): 50 s (192 k-points, 2 steps) and 95 s (100 k-points, 8 steps) on 16 vCPUs (Intel Xeon).", "PBEsol+U single point with band energies, 3 runs (18 atoms, 192 k-points, spin-polarised): from 31 s (bands at 15 k-points) to 2.2 min (bands at 324 k-points) on 16 vCPUs (Intel Xeon), summing to 3.5 min.", "PBEsol+U DFPT Γ-point phonons, permittivity and Born charges with their ground state (18 atoms, 120 k-points, further k-points of its own for the field's response, spin-polarised): 6.8 min on 16 vCPUs (Intel Xeon).", "Together these used 48 vCPU-hours."]}}